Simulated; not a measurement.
{"formula": "CaO", "space_group": "Fm-3m", "property": "point defect", "of": {"defect": "interstitial O"}, "method": {"name": "HSE06 supercell at one k-point, with the atoms held where r²SCAN left them after a search in PBEsol, and corrected for its size", "program": "VASP 6.6.1, with our DFT code for the band gap and the permittivities, and pydefect 0.10.1 for the correction", "known_error": "This sort of defect wasn't checked systematically, but donors' levels deeper than 0.1 eV were 0.3 eV from measured ones on average, and anion vacancies' 0.5 eV."}, "notes": ["Each charge's spin was chosen in PBEsol, at a k-point that splits degenerate levels, so a higher one may be the true one. Only the nearest neighbours are listed, so longer bonds may be left out.", "The remaining notes are on the crystal's structure and ground state.", "The gap in r²SCAN is typically 20 to 30% too narrow, by our tests."], "caution": "Some of these results are doubtful; see the notes after them.", "structure": {"cell": {"a": 4.795}, "sites": [["Ca", "4a", 0, 0, 0], ["O", "4b", 0.5, 0.5, 0.5]], "relaxed_in": "r²SCAN", "starting_structure": "a measured one from the Crystallography Open Database"}, "values": {"host_band_gap_eV": 5.31, "stable_charges": [1, 0, -2], "transition_levels": [{"charges": "+1/0", "above_valence_band_eV": 0.18, "below_conduction_band_eV": 5.13}, {"charges": "0/-2", "above_valence_band_eV": 3.61, "below_conduction_band_eV": 1.71}]}, "ground_state": {"method": "r²SCAN", "program": "our DFT code", "energy_above_hull_meV_per_atom": 0, "magnetic_order": "none"}, "notes_on_the_results": {"notes": ["Charges from +2 to −2 were calculated, in a supercell of 54 atoms whose images lie 10.2 Å apart. There, at one mean-value k-point, away from Γ, VASP relaxed 14 defect structures with PBEsol, and then, with r²SCAN, the best at each charge that the defect held. A relaxation stops, often at its first step in the second functional, once it is predicted to gain under 4 meV more in the first or 8 meV in the second, and that gain is counted. One that runs out of steps may have up to 50 meV left. The size correction (after Kumagai and Oba) uses a static permittivity of 14.0.", "VASP then ran HSE06 on four of the defect's structures and on the perfect cell, with the atoms held. Those are the states that were stable in r²SCAN or might become so, and the hybrid hasn't tested any other charge. The valence-band top is the perfect cell's highest level, moved by r²SCAN's step from its k-point to the true top, and the gap of 5.3 eV is HSE06's by our DFT code.", "As the Fermi level rises through the gap, the defect's charge goes from +1 to 0, then −2. (+1/0) lies 0.18 eV above the valence-band top and 5.13 eV below the conduction-band bottom. (0/−2) lies 3.61 eV above the valence-band top and 1.71 eV below the conduction-band bottom. It takes more than one electron at once (negative U), and there the charge −1 lies 0.50 eV higher.", "Counting from the valence-band top, the study from r²SCAN's energies, in the same gap, has (+1/0) at 0.50 eV; (0/−2) at 3.45 eV.", "At a charge of −2, it has 4 Ca at 2.07 Å and 4 O at 2.47 Å. At a charge of 0, it has 1 O at 1.46 Å, and one O atom has moved 0.7 Å away from it. At a charge of +1, with one unpaired electron and 58% of the atoms' spin on two O, it has 1 O at 1.41 Å.", "At a charge of +1, HSE06 leaves a force of 2.5 eV/Å, net of any in the perfect cell, on an atom, so that state might gain up to some tenths of an eV by relaxing.", "HSE06 often makes so wide a gap too narrow, by a few tenths of an eV or, in the widest, by over 2 eV, so levels may lie further from one edge or both than is given, and one just inside the true gap may be missed."]}, "run_times": {"this_property": ["Our DFT code, r²SCAN single point (2 atoms, 7×7×7 k-mesh): 4 s on 4 vCPUs (Intel Xeon).", "Our DFT code, HSE06 single point (2 atoms, 6×6×6 k-mesh): 2 s on 16 vCPUs (Intel Xeon).", "Our DFT code, r²SCAN single point with band energies (2 atoms, 9×9×9 k-mesh, bands at 4 k-points): 4 s on 4 vCPUs (Intel Xeon).", "Our DFT code, r²SCAN DFPT Γ-point phonons, permittivity and Born charges with their ground state (2 atoms, 7×7×7 k-mesh, 7×7×7 k-mesh for the density and further k-points of its own for the field's response): 7 s on 4 vCPUs (Intel Xeon).", "pydefect, finite-size charge corrections, 17 runs: 2 to 3 s each on 4 vCPUs, summing to 44 s.", "Its runs, timed or not, include those on the perfect crystal, and the semilocal search for the defect's structures."]}}